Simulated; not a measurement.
{"formula": "MgS", "space_group": "R3m", "property": "Pockels effect", "method": {"name": "r²SCAN perturbation theory for χ⁽²⁾, the Raman tensors, the Born charges and the vibrations at Γ, in a clamped cell at 0 K and at low optical frequency", "program": "Our DFT code, with our own scripts for combining those by Veithen, Gonze and Ghosez's formula", "known_error": "In our tests on ten bulk crystals with gaps over 1.5 eV in r²SCAN, a main entry was typically 16% from the measured one and 0.6 to 1.3 times it, but three or four times off against films of AlN and GaN, and other entries were rougher."}, "notes": ["r is in Voigt's notation, with x along a and z along c. Symmetry gives the entries that aren't listed, and all change sign in the inverted crystal.", "Each largest value is over all polarisations of the light and directions of the field. The field's sense, which isn't given, is the one that makes r positive, and its parts' signs follow that.", "A field E changes the refractive index n by −n³rE/2.", "The remaining notes are on the crystal's structure and ground state.", "The gap in r²SCAN is typically 20 to 30% too narrow, by our tests."], "values": {"largest_r_pm_per_V": 0.72, "largest_n3r_pm_per_V": 5.28, "largest_n3r_over_the_permittivity_along_the_field_pm_per_V": 0.83, "of_the_largest_r": {"light_polarised": "along c", "field": "along c", "electrons_part_pm_per_V": -0.27, "ions_part_pm_per_V": 0.99, "clamped_permittivity_along_the_field": 6.38, "vibrations_that_give_most": [{"frequency_cm-1": 330, "part_pm_per_V": 0.89, "kinetic_energy": "59% on Mg and 41% on S"}]}, "r_pm_per_V": {"r33": 0.72, "r13": -0.22, "r51": -0.19, "r22": -0.08}, "electrons_parts_pm_per_V": {"r33": -0.27, "r13": 0.21, "r51": 0.21, "r22": 0.11}, "ions_parts_pm_per_V": {"r33": 0.99, "r13": -0.43, "r51": -0.4, "r22": -0.19}, "refractive_indices_for_light_polarised": {"across c": 1.937, "along c": 1.944}}, "measured": ["Measured on MgS (B1, Fm-3m): refractive index 2.271 (at 589 nm).", "Measured on MgS (Fm-3m): refractive index 2.268 (at 589 nm, 298 K).", "Measured on MgS (Fm-3m): refractive index 2.271 (at 589 nm, 298 K)."], "structure": {"cell": {"a": 4.011, "c": 58.633}, "sites": [["Mg", "3a", 0, 0, 0], ["Mg", "3a", 0, 0, 0.111], ["Mg", "3a", 0, 0, 0.222], ["Mg", "3a", 0, 0, 0.389], ["Mg", "3a", 0, 0, 0.611], ["Mg", "3a", 0, 0, 0.8334], ["S", "3a", 0, 0, 0.0419], ["S", "3a", 0, 0, 0.1529], ["S", "3a", 0, 0, 0.2639], ["S", "3a", 0, 0, 0.4308], ["S", "3a", 0, 0, 0.6529], ["S", "3a", 0, 0, 0.8751]], "relaxed_in": "r²SCAN", "starting_structure": "a calculated one from the Alexandria database"}, "ground_state": {"method": "r²SCAN", "program": "our DFT code", "energy_above_hull_meV_per_atom": 29, "magnetic_order": "none"}, "repeats": [{"of": "the Pockels tensor", "report": ["Pockels effect: ABINIT reaches it only in the LDA, so both programs were run in that, on the same structure. ABINIT has norm-conserving potentials. Their differences in the permittivity, the Born charges and the force constants were added to those in r²SCAN, and those in χ⁽²⁾ and the Raman tensors in proportion to these tensors' size.", "The largest r is then 0.67 pm/V, n³r is 4.93 pm/V, and n³r over the permittivity 0.77 pm/V.", "The repeat adds ABINIT's difference from our DFT code, which is known only in the LDA. So it tests neither our DFT code's nonlinear response in any other functional, nor our own scripts, which work out the figures for both codes."], "run_times": {"this_calculation": ["Our DFT code, LDA DFPT Raman tensors and χ⁽²⁾ with their ground state (12 atoms, 16 k-points, 128-point k-mesh for the density and further k-points of its own for the field's response): 2.1 min on 16 vCPUs (Intel Xeon).", "Our DFT code, LDA DFPT Γ-point phonons, permittivity and Born charges with their ground state (12 atoms, 49 k-points, further k-points of its own for the field's response): 27 s on 16 vCPUs (Intel Xeon)."]}}], "notes_on_the_results": {"notes": ["The electrons' response keeps r²SCAN's own gap, which is about 4.1 eV on its k-mesh, though a mesh can miss the band edges. The cell is clamped, as above its acoustic resonances, so the part that a piezoelectric strain adds is left out.", "The product n³r is largest for about the same light and field as r.", "The ratio of n³r to the clamped permittivity along the field is largest for about the same light and field as r.", "The remaining notes are on the crystal's structure and ground state.", "The crystal lies 29 meV per atom above another structure of this formula, a measured one (COD 9008672) in space group Fm-3m."]}, "run_times": {"this_property": ["Our DFT code, r²SCAN DFPT Raman tensors and χ⁽²⁾ with their ground state (12 atoms, 16 k-points, 128-point k-mesh for the density and further k-points of its own for the field's response): 3.1 min on 16 vCPUs (Intel Xeon).", "Our DFT code, r²SCAN DFPT Γ-point phonons, permittivity and Born charges with their ground state (12 atoms, 49 k-points, further k-points of its own for the field's response): 16 s on 16 vCPUs (AMD EPYC).", "Together these used 54 vCPU-minutes."]}}